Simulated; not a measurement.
{"formula": "MgZnSe2", "space_group": "I-42d", "property": "electric field gradients and quadrupole couplings", "method": {"name": "r²SCAN+rVV10", "program": "dft", "known_error": "In our tests on 74 crystals, 83 quadrupole couplings of various elements lay typically 10% from the measured ones, and within 25% four times in five, though small ones can be far off."}, "notes": ["The gradients are for atoms at rest. Vzz is the tensor's principal value of largest size. A coupling is the size of eQVzz/h, for the isotope's tabulated quadrupole moment Q (Stone, IAEA, INDC(NDS)-0833, 2021).", "The remaining notes are on the crystal's structure and ground state.", "The gap in r²SCAN+rVV10 is typically 20 to 30% too narrow, by our tests."], "caution": "Some of these results are doubtful; see the notes after them.", "values": {"sites": {"Mg": {"Vzz_1e21_V_per_m2": 0.196, "asymmetry": 0.0, "isotope": "25Mg", "quadrupole_coupling_size_MHz": 0.944, "highest_NQR_line_MHz": 0.283}, "Zn": {"Vzz_1e21_V_per_m2": -0.31, "asymmetry": 0.0, "Vzz_axis": "along c", "isotope": "67Zn", "quadrupole_coupling_size_MHz": 0.925, "highest_NQR_line_MHz": 0.278}, "Se": {"Vzz_1e21_V_per_m2": -7.72, "asymmetry": 0.98}}}, "structure": {"cell": {"a": 5.8, "c": 11.514}, "sites": [["Mg", "4a", 0, 0, 0], ["Zn", "4b", 0, 0, 0.5], ["Se", "8d", 0.2657, 0.25, 0.125]], "relaxed_in": "r²SCAN+rVV10", "starting_structure": "a calculated one from the Alexandria database"}, "ground_state": {"method": "r²SCAN+rVV10", "program": "dft", "energy_above_hull_meV_per_atom": 25, "magnetic_order": "none"}, "notes_on_the_results": {"notes": ["Where the asymmetry is near 1, Vzz's sign and axis say little."]}, "run_times": {"this_property": ["r²SCAN+rVV10 single point with electric field gradients (8 atoms, 200 k-points): 15 s on 4 vCPUs (AMD EPYC)."]}}